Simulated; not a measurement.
{"formula": "Li6MgH8", "space_group": "Fm-3m", "property": "relaxed structure and formation energy", "method": {"name": "r²SCAN", "program": "dft", "known_error": "On compounds other than oxides and halides in our tests, it missed measured formation enthalpies by 0.06 eV per atom and volumes by 1.6% on average. Its competing phases and elements may have used any of our builds. Put on one zero, their energies agreed within 0.13 meV per atom in nine of ten, but about one magnetic run in fifty ended in another state."}, "notes": ["A learned potential took the relaxation's first steps, and DFT finished it. No distortion of lower symmetry was looked for, except any that an order of spins or orbitals brings, so the crystal may be unstable against one.", "The hull is built from a list of measured and predicted phases of these elements, in the same method. Most of those were relaxed by a learned potential and then loosely by DFT, which in a few left the potential's cell as it was.", "The formation energy leaves out zero-point energy, which matters with so much hydrogen.", "A label such as H1 counts that element's sites, in the structure's order.", "The formation energy is relative to bcc Li, hcp Mg and H₂ molecules.", "Our list of phases has no other structure of this formula, so none was compared.", "The gap in r²SCAN is typically 20 to 30% too narrow, by our tests."], "structure": {"cell": {"a": 8.149}, "sites": [["Li", "24d", 0, 0.25, 0.25], ["Mg", "4a", 0, 0, 0], ["H", "8c", 0.25, 0.25, 0.25], ["H", "24e", 0.2357, 0, 0]], "relaxed_in": "r²SCAN", "before_relaxation": {"source": "a calculated one, made by putting other elements into a structure from the Materials Project or the Crystallography Open Database and relaxing it with the learned potential PET-OMat", "space_group": "Fm-3m", "cell": {"a": 8.142}, "sites": [["Li", "24d", 0, 0.25, 0.25], ["Mg", "4a", 0, 0, 0], ["H", "8c", 0.25, 0.25, 0.25], ["H", "24e", 0.2377, 0, 0]]}}, "values": {"formation_energy_eV_per_atom": -0.408, "energy_above_hull_meV_per_atom": 20, "cohesive_energy_eV_per_atom": 2.4, "band_gap_eV": 4.33, "gap_is_direct": true, "least_direct_gap_eV": 4.33, "density_g_per_cm3": 0.91, "volume_Å3_per_atom": 9.02, "magnetic_order": "none", "dimensions_of_bonding": 3, "is_polar": false, "nearest_neighbours_Å": {"Mg–H": 1.92, "Li–H": 2.04}, "neighbours": {"Li": "6 H at 2.04 Å [LiH₆ octahedron, angles 83 to 97°]", "Mg": "6 H at 1.92 Å [MgH₆ octahedron]", "H1": "6 Li at 2.04 Å", "H2": "1 Mg at 1.92 Å and 4 Li at 2.04 Å"}, "shortest_distances_of_other_pairs_Å": {"Li–Li": 2.88, "Li–Mg": 2.88}, "lowest_mixture_of_other_formulas": [{"formula": "LiH", "space_group": "Fm-3m", "share_of_atoms": 0.8, "formation_energy_eV_per_atom": -0.468, "structure_is_from": "the Materials Project"}, {"formula": "MgH2", "space_group": "P4_2/mnm", "share_of_atoms": 0.2, "formation_energy_eV_per_atom": -0.265, "structure_is_from": "the Materials Project"}], "energy_above_that_mixture_meV_per_atom": 20}, "notes_on_the_results": {"notes": ["Through its 6 H, Li shares edges with 8 Li and 2 Mg, and corners with 6 Li (Li–H–Li 173 to 180°). Through its 6 H, Mg shares edges with 12 Li.", "No moments survive from a start with parallel spins.", "The band gap is direct, at Γ."]}, "run_times": {"relaxation_and_ground_state": ["The learned potential PET-MAD, first guess at the structure, which DFT may not use (15 atoms): 13 s on 4 vCPUs (AMD EPYC).", "r²SCAN single point, 2 runs (15 atoms): 7 s (7×7×7 k-mesh) and 9 s (4×4×4 k-mesh, spin-polarised) on 4 vCPUs (Intel Xeon).", "r²SCAN relaxation (15 atoms, 4×4×4 k-mesh, 5 steps): 9 s on 4 vCPUs (Intel Xeon).", "r²SCAN single point with band energies, 2 runs (15 atoms, 4×4×4 k-mesh): 5 s (bands at 2 k-points) and 8 s (bands at 32 k-points) on 4 vCPUs (Intel Xeon).", "Together these used 3.4 vCPU-minutes."]}}